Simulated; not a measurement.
{"material": "YIr on SiGe(001)", "family": "metallic compounds on silicon and germanium", "design": {"semiconductor": "SiGe", "face": "(001)", "contact": "YIr"}, "name": "YIr on SiGe(001)", "semiconductor": "SiGe", "semiconductor_face": "(001)", "contact": "YIr", "contact_structure": "relaxed from COD 1523282", "contact_space_group": "Pm-3m", "spin": "none, so any magnetic order is left out", "terminating_element": null, "segregated_element": null, "method": "Periodic cells of alternating semiconductor and contact, each with two interfaces and its own orientation of the contact, which takes the strain. The learned potential PET-MAD chose each cell's endings and arrangement. Our DFT code then relaxed all but the semiconductor's middle in r²SCAN (PAW, 480 eV). A barrier joins r²SCAN's Fermi level to the bulk's HSE06 band edges through the electrostatic potential in that middle, with spin–orbit coupling in the valence edge. It and the interface energy are means of the cell's two interfaces. The interface energy is against the bulk semiconductor and the strained contact, whose strain energy is the learned potential's, at the chemical potentials given, which are in the middle of any range that is left free, and against the pure element for any added atoms. That with no reservoir has each cell at the potentials that favour it least, of those that the two crystals allow. A relaxation has settled once its forces are under 0.12 eV/Å and the next step promises under 0.03 eV, or once they are under 0.35 eV/Å and two steps have gained under 0.03 eV.", "check_against_measurements": {"summary": "This method failed its comparison with measurements on such contacts. Against published barriers of 12 compound contacts on Si and Ge, half of them sputtered nitrides and most with one reading, it was 0.30 eV off (root mean square). The difference between two contacts was 0.36 eV off, which is worse than the 0.26 eV of predicting none, and had the right sign in only 7 of 18 pairs that differ by 0.2 eV or more. Three of the nitrides, including the worst miss, had an amorphous layer at the interface, which the calculation lacks, but it fails without them too. SiGe and interface energies are unchecked. So these values are this method's, and aren't known to be a real contact's.", "properties": {}}, "notes": ["every interface is clean and at 0 K; the search lets the outer 3 to 4 Å of each crystal mix, which for a reactive metal can take up most or all of the contact, as that may be only 11 Å thick", "the search is short and can miss the lowest arrangement, and the barriers have no image lowering or band bending", "the k-mesh is shifted to leave out the zone's centre, so states at a band's very edge aren't sampled; a negative barrier means that the Fermi level lies in the band, and its size is rough", "VASP supplied the band edges' small steps from the k-mesh to the true extrema, and the spin–orbit shift", "SiGe is an ordered crystal, which stands for the alloy with equal parts"], "caution": "Some of these results are doubtful; see the notes after them.", "electron_barrier_eV": 0.3, "hole_barrier_eV": 0.73, "hse06_band_gap_eV": 1.03, "interface_energy_J_per_m2": 0.44, "interface_energy_with_no_reservoir_J_per_m2": 1.25, "values_are": "means over the cells", "cells_without_a_result": 0, "barrier_standard_error_eV": 0.14, "barrier_standard_error_is": "from the 0.14 eV by which such a contact's cells usually scatter", "chemical_potentials_against_the_elements_eV": {"Si": 0.01, "Ge": 0.01, "Y": -0.88, "Ir": -0.88}, "cells": [{"contact_face": "(100)", "contact_strains_percent": [2.7, 2.7], "area_angstrom2": 61.5, "formula": "Ge31Ir20Si29Y27", "electron_barrier_eV": 0.3, "hole_barrier_eV": 0.73, "interface_energy_J_per_m2": 0.44, "depth_of_the_deepest_atom_whose_bonding_differs_from_the_bulks_angstrom": 4.2, "k_mesh": [4, 4, 1], "largest_force_eV_per_angstrom": 0.044, "relaxation_settled": true, "thickest_mixed_layer_angstrom": 1.9, "contact_atoms": 47, "contact_atoms_over_3.6_angstrom_from_the_semiconductors": 33, "structure_from_the_learned_potential": {"lattice_angstrom": [[7.841, 0.0, 0.0], [0.0, 7.841, 0.0], [-0.648, -2.804, 37.602]], "species": ["Ir", "Ir", "Ir", "Ir", "Ir", "Y", "Y", "Y", "Y", "Y", "Ge", "Ge", "Ge", "Si", "Si", "Si", "Si", "Y", "Ge", "Ge", "Ge", "Ge", "Si", "Si", "Si", "Si", "Ge", "Ge", "Ge", "Ge", "Si", "Si", "Si", "Si", "Ge", "Ge", "Ge", "Ge", "Si", "Si", "Si", "Si", "Ge", "Ge", "Ge", "Ge", "Si", "Si", "Si", "Si", "Ge", "Ge", "Ge", "Ge", "Si", "Si", "Si", "Si", "Ge", "Ge", "Ge", "Ge", "Si", "Si", "Si", "Si", "Ge", "Ge", "Ge", "Y", "Ge", "Si", "Y", "Y", "Y", "Y", "Y", "Ir", "Ir", "Ir", "Ir", "Ir", "Y", "Y", "Y", "Y", "Y", "Ir", "Ir", "Ir", "Ir", "Ir", "Y", "Y", "Y", "Y", "Y", "Ir", "Ir", "Ir", "Ir", "Ir", "Y", "Y", "Y", "Y", "Y"], "cartesian_positions_angstrom": [[1.805, 6.367, -14.003], [4.866, 7.927, -13.98], [6.512, 4.791, -13.927], [0.314, 1.744, -14.047], [3.368, 3.235, -14.013], [5.741, 2.385, -12.372], [7.295, 7.233, -12.568], [4.101, 5.563, -12.374], [2.545, 0.874, -12.384], [1.135, 4.01, -12.296], [6.6, 4.874, -11.05], [3.735, 2.686, -10.274], [7.835, 1.311, -10.391], [2.973, 5.046, -9.604], [5.834, 1.972, -9.121], [5.22, 5.712, -9.129], [1.877, 1.801, -8.981], [0.315, 6.224, -9.092], [2.105, 7.698, -7.603], [5.765, -0.032, -7.756], [1.99, 3.829, -7.672], [5.894, 3.881, -7.648], [3.935, 3.897, -6.239], [3.959, -0.008, -6.196], [0.017, 3.969, -6.274], [0.006, -0.011, -6.308], [3.921, 5.881, -4.852], [3.921, 1.96, -4.852], [0.0, 5.881, -4.852], [0.0, 1.96, -4.852], [5.881, 1.96, -3.465], [5.881, 5.881, -3.465], [1.96, 1.96, -3.465], [1.96, 5.881, -3.465], [5.881, 3.921, -2.079], [5.881, 0.0, -2.079], [1.96, 3.921, -2.079], [1.96, 0.0, -2.079], [0.0, 0.0, -0.693], [0.0, 3.921, -0.693], [3.921, 0.0, -0.693], [3.921, 3.921, -0.693], [0.0, 1.96, 0.693], [0.0, 5.881, 0.693], [3.921, 1.96, 0.693], [3.921, 5.881, 0.693], [1.96, 5.881, 2.079], [1.96, 1.96, 2.079], [5.881, 5.881, 2.079], [5.881, 1.96, 2.079], [1.96, 0.0, 3.465], [1.96, 3.921, 3.465], [5.881, 0.0, 3.465], [5.881, 3.921, 3.465], [3.921, 3.921, 4.852], [3.921, 0.0, 4.852], [7.841, 3.921, 4.852], [7.841, 0.0, 4.852], [3.947, 5.88, 6.274], [3.908, 1.957, 6.347], [7.869, 5.867, 6.12], [7.837, 1.975, 6.218], [1.81, 5.788, 7.648], [6.092, 5.843, 7.646], [5.955, 1.892, 7.691], [1.855, 2.03, 7.733], [1.281, -0.012, 8.92], [6.412, 7.828, 9.167], [6.25, 3.808, 9.096], [3.984, 5.804, 9.403], [1.501, 3.908, 9.31], [2.864, 0.308, 10.752], [0.298, 1.233, 11.776], [3.548, 2.876, 11.78], [6.671, 4.376, 11.955], [1.854, 5.781, 11.991], [5.211, -0.296, 12.039], [2.647, 0.438, 13.363], [4.299, 5.158, 13.427], [5.861, 2.079, 13.479], [1.144, 3.461, 13.501], [7.486, 6.714, 13.534], [1.942, 5.916, 15.234], [6.641, 4.358, 15.238], [3.504, 2.789, 15.168], [0.359, 1.216, 15.189], [5.066, -0.347, 15.251], [4.288, 5.145, 16.862], [1.161, 3.562, 16.872], [5.844, 2.005, 16.876], [2.72, 0.439, 16.832], [7.429, 6.709, 16.875], [1.939, 5.925, 18.544], [6.645, 4.356, 18.538], [3.506, 2.787, 18.534], [0.369, 1.221, 18.54], [5.075, -0.348, 18.558], [4.296, 5.135, 20.213], [1.153, 3.573, 20.212], [5.857, 1.998, 20.231], [2.73, 0.438, 20.184], [7.426, 6.716, 20.199], [1.942, 5.928, 21.866], [6.645, 4.359, 21.832], [3.509, 2.78, 21.886], [0.377, 1.23, 21.898], [5.08, -0.348, 21.898]]}, "structure_relaxed_in_r2scan": {"lattice_angstrom": [[7.841, 0.0, 0.0], [0.0, 7.841, 0.0], [-0.651, -2.862, 37.703]], "species": ["Ir", "Ir", "Ir", "Ir", "Ir", "Y", "Y", "Y", "Y", "Y", "Ge", "Ge", "Ge", "Si", "Si", "Si", "Si", "Y", "Ge", "Ge", "Ge", "Ge", "Si", "Si", "Si", "Si", "Ge", "Ge", "Ge", "Ge", "Si", "Si", "Si", "Si", "Ge", "Ge", "Ge", "Ge", "Si", "Si", "Si", "Si", "Ge", "Ge", "Ge", "Ge", "Si", "Si", "Si", "Si", "Ge", "Ge", "Ge", "Ge", "Si", "Si", "Si", "Si", "Ge", "Ge", "Ge", "Ge", "Si", "Si", "Si", "Si", "Ge", "Ge", "Ge", "Y", "Ge", "Si", "Y", "Y", "Y", "Y", "Y", "Ir", "Ir", "Ir", "Ir", "Ir", "Y", "Y", "Y", "Y", "Y", "Ir", "Ir", "Ir", "Ir", "Ir", "Y", "Y", "Y", "Y", "Y", "Ir", "Ir", "Ir", "Ir", "Ir", "Y", "Y", "Y", "Y", "Y"], "cartesian_positions_angstrom": [[1.781, 6.437, -14.062], [4.86, 7.972, -14.054], [6.496, 4.849, -13.996], [0.312, 1.786, -14.14], [3.341, 3.312, -14.086], [5.71, 2.429, -12.426], [7.291, 7.277, -12.587], [4.059, 5.626, -12.425], [2.543, 0.972, -12.466], [1.082, 4.071, -12.385], [6.548, 4.893, -11.067], [3.753, 2.609, -10.249], [7.834, 1.324, -10.372], [2.984, 4.977, -9.606], [5.844, 1.964, -9.078], [5.219, 5.695, -9.134], [1.866, 1.795, -8.948], [0.291, 6.225, -9.117], [2.112, 7.672, -7.628], [5.772, -0.046, -7.739], [1.982, 3.823, -7.663], [5.893, 3.878, -7.625], [3.925, 3.896, -6.233], [3.947, -0.013, -6.194], [0.014, 3.976, -6.256], [0.028, -0.022, -6.307], [3.921, 5.881, -4.852], [3.921, 1.96, -4.852], [0.0, 5.881, -4.852], [0.0, 1.96, -4.852], [5.881, 1.96, -3.465], [5.881, 5.881, -3.465], [1.96, 1.96, -3.465], [1.96, 5.881, -3.465], [5.881, 3.921, -2.079], [5.881, 0.0, -2.079], [1.96, 3.921, -2.079], [1.96, 0.0, -2.079], [0.0, 0.0, -0.693], [0.0, 3.921, -0.693], [3.921, 0.0, -0.693], [3.921, 3.921, -0.693], [0.0, 1.96, 0.693], [0.0, 5.881, 0.693], [3.921, 1.96, 0.693], [3.921, 5.881, 0.693], [1.96, 5.881, 2.079], [1.96, 1.96, 2.079], [5.881, 5.881, 2.079], [5.881, 1.96, 2.079], [1.96, 0.0, 3.465], [1.96, 3.921, 3.465], [5.881, 0.0, 3.465], [5.881, 3.921, 3.465], [3.921, 3.921, 4.852], [3.921, 0.0, 4.852], [7.841, 3.921, 4.852], [7.841, 0.0, 4.852], [3.959, 5.883, 6.26], [3.928, 1.966, 6.354], [7.879, 5.875, 6.13], [7.834, 1.97, 6.199], [1.852, 5.814, 7.626], [6.087, 5.9, 7.636], [5.992, 1.924, 7.714], [1.848, 2.027, 7.693], [1.28, 0.008, 8.929], [6.469, 7.868, 9.225], [6.474, 3.87, 9.097], [4.01, 5.741, 9.444], [1.417, 3.904, 9.265], [2.855, 0.265, 10.753], [0.272, 1.229, 11.813], [3.487, 2.83, 11.86], [6.593, 4.352, 12.006], [1.8, 5.732, 11.984], [5.224, -0.29, 12.026], [2.596, 0.374, 13.341], [4.255, 5.156, 13.471], [5.817, 2.066, 13.517], [1.117, 3.44, 13.528], [7.459, 6.71, 13.556], [1.922, 5.905, 15.236], [6.623, 4.352, 15.271], [3.479, 2.767, 15.2], [0.338, 1.206, 15.212], [5.046, -0.356, 15.255], [4.274, 5.136, 16.885], [1.141, 3.55, 16.888], [5.83, 1.997, 16.894], [2.701, 0.428, 16.868], [7.418, 6.707, 16.886], [1.926, 5.916, 18.556], [6.631, 4.353, 18.57], [3.493, 2.781, 18.56], [0.356, 1.216, 18.564], [5.061, -0.354, 18.579], [4.278, 5.132, 20.238], [1.141, 3.569, 20.242], [5.837, 1.999, 20.253], [2.724, 0.426, 20.218], [7.409, 6.712, 20.229], [1.93, 5.927, 21.88], [6.627, 4.356, 21.876], [3.493, 2.776, 21.919], [0.363, 1.23, 21.919], [5.061, -0.351, 21.93]]}}], "notes_on_the_results": {"notes": ["in its cell the two crystals have mixed, so the interface isn't abrupt: the barrier there is that of the mixed layer found, and not of the contact's own crystal and face, and the interface energy includes the heat of that reaction, as far as this thin cell and short search let it go", "the search could add or remove atoms at the chemical potentials given, as if from a reservoir, and the interface energy includes what that gained; had the two crystals been their only source, with pure elements left over, the same cells would give 1.25 J/m², or less if those elements reacted in turn"]}, "run_times": ["structure search with the learned potential PET-MAD (107 atoms): 616 s on 16 vCPUs (AMD EPYC).", "r²SCAN relaxation in our DFT code (107 atoms): 109 s on 16 vCPUs (AMD EPYC).", "r²SCAN single point in our DFT code (107 atoms): 309 s on 16 vCPUs (AMD EPYC)."]}